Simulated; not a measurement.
{"subject": "Diffusion of one Mo adatom on Ta(110) under 3% of biaxial tension", "series": ["Adatoms on Ta(110) under 3% of biaxial tension, in which the adatom changes", "Mo adatoms on Ta(110), under strain, in which the biaxial strain changes"], "substrate": "The cell has Ta₆₄ and one adatom, in 11.75 × 11.75 Å at 109°, and is 22.5 Å high. It was cut from the bcc crystal (a = 3.294 Å in r²SCAN+rVV10), with close-packed rows along x, and its lowest 32 atoms are held. The clean slab was relaxed in each semilocal method, also from one random shake, which found nothing lower by over 0.02 eV. No other reconstruction was tried, whatever the real face does.", "method": {"r²SCAN+rVV10": "Plane-wave PAW in the DFT code, with a cutoff of 450 eV (the middle of a smooth one), 3 × 3 k-points centred on Γ, Gaussian smearing of 0.15 eV extrapolated to zero, and a dipole correction. Spin is collinear, with a free moment. Each site and saddle is converged to 0.03 eV/Å on DFT's own forces, and each saddle's DFT curvature along its path is negative or nearly zero, unless a doubt says otherwise. Forces had an SCF tolerance of 1e-6 eV an atom, which is looser than the default. Each energy had the default, and the program's search for lower electronic states.", "PBEsol": "Converged in the same way at its own lattice constant (-0.4%), with a cutoff of 420 eV. Its points began at r²SCAN+rVV10's, and it had no search of its own for other sites or paths.", "RPBE": "Converged in the same way at its own lattice constant (+1.4%), with a cutoff of 420 eV. Its points began at r²SCAN+rVV10's, and it had no search of its own for other sites or paths.", "search": "The learned potential PET-MAD-S v1.6.0, corrected to this case's 14 r²SCAN+rVV10 points, proposed the structures. From 7 unlike places it found 1 site and traced 2 paths between sites, and 1 exchange with one surface atom, of which DFT followed the lowest if it came within about 0.6 eV of the hops. Every energy here is DFT's, but which sites a saddle joins, and the stability of each point in other directions, rest on that corrected potential. An exchange that DFT didn't follow can still end far below the adatom's lowest site.", "left_out": "The energies have no zero-point or thermal part, and no spin–orbit coupling. The cell is neutral, and the surface has no defects but those named."}, "known_errors": ["No measurement on a strained, capped, alloyed or partly covered metal was compared. Against 87 measured barriers on flat faces, mostly of metals, r²SCAN+rVV10's median error is 26% (0.08 eV), more often too high than too low, which misses our mark of 20%. Between cases that share an adatom or a substrate and differ by over 0.1 eV, it has the right order in 169 of 186 pairs, with a mean error of 47% of the mean difference. The measurements have errors too, and those of different laboratories sometimes differ severalfold. On the 67 that all three have, the median errors are 25% in r²SCAN+rVV10, 26% in PBEsol and 19% in RPBE.", "Against 26 measured adsorption energies of metal atoms, nearly all on metals, r²SCAN+rVV10's median error is 26% (0.53 eV; always guessing the measured median gives 15%), and it binds too strongly in 21. That misses our mark of 10%.", "A harder search from other starts, begun on another potential, was made for 24 random cases of this sort. It changed none of 31 barriers by over 0.03 eV, and 2 more had a value in only one of the searches. Rearranged structures are only met by chance, and it met one over 0.1 eV below the usual search's lowest in 1 of those cases. In one its lowest site was 1.6 eV (20%) higher.", "In 15 random cases on flat metals, two more layers with a finer k-mesh and more vacuum changed barriers by a mean of 0.01 eV (2% of their mean size) and at most 0.03 eV, and adsorption energies by a mean of 0.04 eV (1% or less of their mean size) and at most 0.14 eV. In 1 case the larger cell gave no barrier. In one more the two cells' lowest sites were unlike structures, 2.8 eV apart.", "In 11 random cases on flat metals, a wider cell changed barriers by a mean of 0.01 eV (3% of their mean size) and at most 0.07 eV, and adsorption energies by a mean of 0.04 eV (1% of their mean size) and at most 0.11 eV. In one more the two cells' lowest sites were unlike structures, 1.1 eV apart."], "meanings": "An adsorption energy is from the clean slab and the free atom, and is negative where the atom binds. A barrier for hopping is the highest saddle on the lowest route that was found from the adatom's lowest site to a copy of it, less that site's energy. A structure counts as rearranged, and not as a site, if an atom of the slab has left its place, or if the adatom lies over 2 Å below where it would touch the slab from above (by covalent radii).", "doubts": ["Some of these results are doubtful; see the notes after them."], "energies_eV": {"barrier for hopping, in the easiest direction": {"r²SCAN+rVV10": 0.754, "PBEsol": 0.763, "RPBE": 0.708}, "adsorption energy": {"r²SCAN+rVV10": -4.94, "PBEsol": -5.941, "RPBE": -4.762}}, "agreement_between_methods": ["The barrier for hopping spans 0.055 eV among these 3 methods, or 7% of their mean size.", "The adsorption energy spans 1.179 eV among these 3 methods, or 23% of their mean size.", "They agree on the sign of each energy that more than one of them gives."], "rates_per_second": {"about": "At 25, 100, 250 and 400 °C, for crossing one copy of that saddle from the site that its barrier counts from, by transition-state theory with no tunnelling or recrossing. Every method takes r²SCAN+rVV10's prefactors, which treat the adatom alone, on a held slab, as a quantum harmonic oscillator. The prefactors haven't been checked against measurements, and an error of 0.1 eV in a barrier changes a rate 49-fold at 25 °C and 5.6-fold at 400 °C.", "hopping, in the easiest direction": {"prefactor": "4.1e12, 4.1e12, 4.1e12, 4.0e12 (from vibrations of 3.5, 4.5 and 5.3 THz at the site, and 3.6 and 5.8 THz across the saddle)", "r²SCAN+rVV10": "7.4e-1, 2.7e2, 2.2e5, 9.2e6", "PBEsol": "5.2e-1, 2.0e2, 1.8e5, 7.8e6", "RPBE": "4.4e0, 1.1e3, 6.1e5, 2.0e7", "fastest_over_slowest": "8.5, 5.5, 3.4, 2.6"}}, "routes_in_r²SCAN+rVV10": {"barrier for hopping, in the easiest direction": "Routes of this height span the whole plane. On the corrected potential one of them has 1 move, of 2.9 Å, and advances by (-2.9, 0.0) Å."}, "sites_and_saddles_in_r²SCAN+rVV10": {"lowest site": {"place": "a long bridge (the lattice's own site)", "nearest_neighbours_A": "2 Ta at 2.49, 2 Ta at 2.66", "height_over_the_clean_slab's_outermost_atom_A": 1.42, "most_displaced_atom_of_the_slab": "Ta, by 0.31 Å", "adatom's_Bader_charge_e": -0.65, "adatom's_Hirshfeld_moment_muB": -0.01, "cell's_moment_muB": 0.1, "change_in_the_work_function_eV": -0.28, "atoms_around_the_adatom_A": "Mo 0.00 0.00 0.00; Ta 1.16 1.64 -1.47; Ta -1.16 -1.64 -1.47; Ta -1.87 1.32 -1.35; Ta 1.87 -1.32 -1.35; Ta 0.00 0.00 -3.48"}, "saddle of the hop": {"energy_over_the_lowest_site_eV": 0.754, "place": "a short bridge", "nearest_neighbours_A": "2 Ta at 2.42", "height_over_the_clean_slab's_outermost_atom_A": 1.81, "most_displaced_atom_of_the_slab": "Ta, by 0.20 Å", "adatom's_Bader_charge_e": -0.44, "adatom's_Hirshfeld_moment_muB": 0.9, "cell's_moment_muB": 1.0, "change_in_the_work_function_eV": -0.36, "adatom's_rough_share_of_the_motion_along_the_path": 0.91, "atoms_around_the_adatom_A": "Mo 0.00 0.00 0.00; Ta -0.54 1.44 -1.86; Ta 0.54 -1.44 -1.86; Ta -2.31 -1.28 -1.71; Ta 2.31 1.28 -1.71; Ta -3.51 1.41 -1.79; Ta 3.51 -1.41 -1.79"}}, "clean_surface": {"work_function_eV": {"r²SCAN+rVV10": 4.86, "PBEsol": 4.77, "RPBE": 4.53}, "top_layer's_d_band_centre_from_the_Fermi_level_eV": {"r²SCAN+rVV10": {"Ta": 1.22}}}, "free_atom": {"moment_muB": {"r²SCAN+rVV10": 6.0, "PBEsol": 6.0, "RPBE": 6.0}}, "notes_on_the_results": {"doubts": ["For the lowest site, the program warned in r²SCAN+rVV10 that it couldn't confirm the electronic state as the lowest."]}, "run_times": ["r²SCAN+rVV10 relaxation of a bulk metal in the DFT code (1 atoms): 12 s on 8 vCPUs (AMD EPYC).", "r²SCAN+rVV10 relaxation of a clean slab (64 atoms): 2,975 s on 16 vCPUs (AMD EPYC).", "search for sites and paths on the learned potential PET-MAD-S v1.6.0 (65 atoms): 126 s on 8 vCPUs (AMD EPYC).", "r²SCAN+rVV10 single points that steer the search in the DFT code, 3 runs (65 atoms): 651 to 3,640 s each on 16 vCPUs (AMD EPYC, Intel Xeon).", "search for sites and paths on the learned potential PET-MAD-S v1.6.0, corrected to the DFT points so far, 2 runs (65 atoms): 150 to 209 s each on 8 vCPUs (AMD EPYC, Intel Xeon).", "r²SCAN+rVV10 points that settle a minimum, and its search for lower states, in the DFT code (65 atoms): 25,151 s on 16 vCPUs (Intel Xeon).", "r²SCAN+rVV10 points that settle a saddle, and its search for lower states, in the DFT code (65 atoms): 136 s on one H100.", "r²SCAN+rVV10 single point of a clean slab, with the search for lower states, in the DFT code (64 atoms): 5,454 s on 16 vCPUs (Intel Xeon).", "r²SCAN+rVV10 states of a free atom in the DFT code (1 atoms): 25 s on 8 vCPUs (AMD EPYC).", "r²SCAN+rVV10 single points for the adatom's vibrations in the DFT code (65 atoms): 3,353 s on 16 vCPUs (Intel Xeon).", "r²SCAN+rVV10 single points for the adatom's vibrations in the DFT code (65 atoms): 74 s on one H100.", "PBEsol relaxation of a bulk metal in the DFT code (1 atoms): 8 s on 8 vCPUs (AMD EPYC).", "PBEsol relaxation of a clean slab, 2 runs (64 atoms): 25 to 682 s each on 16 vCPUs (AMD EPYC, Intel Xeon).", "PBEsol single point of a clean slab, with the search for lower states, in the DFT code (64 atoms): 554 s on 16 vCPUs (AMD EPYC).", "PBEsol states of a free atom in the DFT code (1 atoms): 10 s on 8 vCPUs (AMD EPYC).", "PBEsol points that settle a minimum, and its search for lower states, in the DFT code (65 atoms): 900 s on 16 vCPUs (AMD EPYC).", "PBEsol points that settle a saddle, and its search for lower states, in the DFT code (65 atoms): 58 s on one H100.", "RPBE relaxation of a bulk metal in the DFT code (1 atoms): 9 s on 8 vCPUs (AMD EPYC).", "RPBE relaxation of a clean slab, 2 runs (64 atoms): 85 to 643 s each on 16 vCPUs (AMD EPYC, Intel Xeon).", "RPBE single point of a clean slab, with the search for lower states, in the DFT code (64 atoms): 611 s on 16 vCPUs (AMD EPYC).", "RPBE states of a free atom in the DFT code (1 atoms): 9 s on 8 vCPUs (AMD EPYC).", "RPBE points that settle a minimum, and its search for lower states, in the DFT code (65 atoms): 1,192 s on 16 vCPUs (Intel Xeon).", "RPBE points that settle a saddle, and its search for lower states, in the DFT code (65 atoms): 61 s on one H100."]}